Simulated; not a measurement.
{"formula": "Hf2Cu2Al", "space_group": "P4/mbm", "property": "plasma frequency and Fermi velocity", "method": {"name": "r²SCAN", "program": "The DFT code and BoltzTraP2 26.3.1", "known_error": "In our tests on 28 metals, its plasma frequencies missed the measured ones by 13% in the median and were mostly too high, most of all in the magnets Fe and FeSn, at 1.7 and 2.6 times the measured."}, "notes": ["BoltzTraP2 interpolated the bands from 804 irreducible k-points. The sums over the Fermi surface are at 300 K, without spin–orbit coupling. The plasma frequency is Drude's, unscreened. All electrons are taken to have one mean free path λ, which isn't calculated. Correlations that make electrons heavier are left out."], "structure": {"cell": {"a": 6.73, "c": 3.66}, "sites": [["Hf", "4g", 0.17, 0.67, 0], ["Cu", "4h", 0.3717, 0.8717, 0.5], ["Al", "2b", 0, 0, 0.5]], "relaxed_in": "r²SCAN", "starting_structure": "a calculated one from the Alexandria database"}, "values": {"plasma_frequency_eV": 3.38, "rms_fermi_velocity_1e5_m_per_s": 3.86, "resistivity_times_mean_free_path_1e-16_ohm_m2": 17.3, "lowest_plasma_frequency_eV": 2.25, "highest_plasma_frequency_eV": 4.9, "resistivity_times_mean_free_path_along_best_axis_1e-16_ohm_m2": 8.35, "resistivity_times_mean_free_path_along_worst_axis_1e-16_ohm_m2": 37.5}, "ground_state": {"method": "r²SCAN", "program": "dft", "energy_above_hull_meV_per_atom": 22, "magnetic_order": "none"}, "notes_on_the_results": {"notes": ["The plasma frequency is 2.25 eV in the ab plane and 4.90 along c, with a root mean square of 3.38. On their own k-mesh, these sums have 0.49 states per eV and atom at the Fermi level.", "The resistivity times λ is 37.5 × 10⁻¹⁶ Ω m² in the ab plane and 8.35 along c, with a harmonic mean of 17.3."]}, "run_times": {"this_property": ["r²SCAN single point with band energies (10 atoms, 252 k-points, bands at 60 k-points): 19 s on 4 vCPUs (AMD EPYC).", "r²SCAN single point with band energies, 6 runs (10 atoms, 252 k-points): from 10 s (bands at 130 k-points) to 22 s (bands at 804 k-points) on 16 vCPUs, summing to 82 s.", "BoltzTraP2, band interpolation and Boltzmann transport, 4 runs (10 atoms, 8 bands): from 3 s (60 irreducible k-points) to 7 s (804 irreducible k-points) on 4 vCPUs (AMD EPYC), summing to 16 s.", "Together these used 24 vCPU-minutes."]}}